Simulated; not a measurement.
{"material": "amorphous Ti₀.₇Sc₀.₃O₁.₁₃N₀.₄₈ on GaN", "family": "amorphous insulators on GaN and silicon carbide", "design": {"channel": "GaN", "host": "Ti", "guest": "Sc", "share": 0.3, "nitrogen": 0.3}, "what": "one cell of amorphous Ti₀.₇Sc₀.₃O₁.₁₃N₀.₄₈", "formula": "Sc12Ti29N20O46", "method": "Quenched from the melt with the learned potential PET-MAD, which also gave the vibrations, and relaxed with its cell in r²SCAN (our DFT code). The gap with vibrations is from one snapshot, so its difference from the gap at rest is noisy. A gap is at Γ. It passes over one filled level for every 20 anions, and up to as many empty ones that are spread over fewer than ten atoms. The optical permittivity is from r²SCAN in VASP.", "check_against_measurements": {"summary": "Barriers for holes were compared with 18 photoemission values from three groups, mostly of simple oxides on GaN. A change of insulator within one group's values was 0.63 eV off, against 1.03 eV for predicting no change, but among the metal oxides alone it was hardly better than predicting no change. Barriers for electrons failed the same check (1.6 eV off, no better than no change), and oxynitrides, the interface's own dipole and the other properties are unchecked.", "properties": {"barrier for holes": {"bar": "missed, with an error in a change of 0.63 eV, where 0.5 was allowed and predicting no change gives 1.03", "least_change_taken_as_resolved": "0.65 eV"}}, "failed": {"barrier for electrons": "an error in a change of 1.63 eV, against a bar of 0.50 and 1.60 for predicting no change"}}, "known_limit": "Against 12 measured cases on GaN and SiC, ten of this method's conduction edges were within about 0.8 eV, as often high as low. MgO's was about 3 eV too low, and that of an oxide of Al and Ti 1.5 eV too high. So a change in the barrier for electrons between insulators was no better than predicting none.", "caveats": ["By our own rule, a cell is partly crystallised if its cations' strongest Bragg peak is over half a perfect crystal's. Glassy ones have 0.15 to 0.4 of it, and some lie between.", "The hybrid's gaps of these glasses can miss those of real films by about 2 eV either way. Silica's is 9.9 eV against a measured 8.9 (Afanas'ev and Stesmans, 2000), and MgO's barriers on GaN are 2.3 eV for holes and 0.1 for electrons, against a measured 1.2 and 2.8 (Supardan and colleagues, 2019)."], "quench_ps": 14.7, "partly_crystallised": false, "gap_ev": {"r2scan": 2.44, "hse06": 3.363, "dielectric_dependent_pbe0": 3.371, "dielectric_dependent_pbe0_with_vibrations": 3.194}, "cations": {"Sc": {"anions_around": 6.0, "median_bond_angstrom": 2.146}, "Ti": {"anions_around": 5.517, "median_bond_angstrom": 1.974}}, "largest_force_left_ev_angstrom": 0.059, "structure_from_learned_potential": {"lattice_angstrom": [[10.808, 0.0, 0.0], [0.0, 10.808, 0.0], [0.0, 0.0, 10.808]], "sites_fractional": [["O", 0.9118, 0.1661, 0.9125], ["Ti", 0.5754, 0.3449, 0.7894], ["O", 0.2812, 0.2133, 0.4983], ["N", 0.4304, 0.9388, 0.8551], ["N", 0.4368, 0.0683, 0.6015], ["O", 0.4295, 0.8386, 0.4681], ["Sc", 0.7982, 0.51, 0.0979], ["Ti", 0.807, 0.1168, 0.7935], ["Ti", 0.7623, 0.5699, 0.7668], ["Sc", 0.9888, 0.6524, 0.6207], ["Sc", 0.0839, 0.1381, 0.8164], ["Sc", 0.9671, 0.4292, 0.3443], ["Ti", 0.543, 0.0187, 0.7485], ["N", 0.0168, 0.836, 0.0247], ["O", 0.342, 0.425, 0.5905], ["O", 0.9006, 0.5849, 0.4555], ["Ti", 0.1252, 0.8947, 0.7108], ["O", 0.5368, 0.7048, 0.9283], ["O", 0.3641, 0.5718, 0.4021], ["Ti", 0.1609, 0.7681, 0.9406], ["O", 0.9296, 0.3971, 0.0116], ["O", 0.9552, 0.0274, 0.1515], ["Ti", 0.4972, 0.5956, 0.2727], ["Sc", 0.066, 0.1546, 0.5079], ["O", 0.0924, 0.6128, 0.018], ["O", 0.9135, 0.4942, 0.7158], ["N", 0.2095, 0.7965, 0.3581], ["O", 0.8508, 0.667, 0.1771], ["N", 0.5308, 0.3091, 0.6027], ["Ti", 0.4573, 0.7742, 0.8069], ["Ti", 0.5063, 0.4836, 0.5431], ["Ti", 0.3208, 0.8567, 0.2322], ["O", 0.7398, 0.2841, 0.7363], ["Ti", 0.9125, 0.3543, 0.6113], ["O", 0.9583, 0.2045, 0.6739], ["N", 0.5933, 0.8454, 0.6935], ["N", 0.7246, 0.8468, 0.4797], ["N", 0.1743, 0.9591, 0.8846], ["Ti", 0.6737, 0.211, 0.5659], ["O", 0.5489, 0.4153, 0.3882], ["O", 0.2567, 0.2218, 0.7819], ["N", 0.6559, 0.1514, 0.3951], ["Ti", 0.8855, 0.8435, 0.1444], ["Ti", 0.0526, 0.8915, 0.4103], ["O", 0.3036, 0.3007, 0.2839], ["O", 0.1597, 0.0253, 0.4132], ["Ti", 0.3196, 0.9879, 0.4982], ["N", 0.7343, 0.9275, 0.2239], ["Sc", 0.5299, 0.538, 0.0004], ["O", 0.9394, 0.8184, 0.315], ["O", 0.609, 0.3499, 0.9713], ["Sc", 0.7903, 0.6941, 0.3615], ["O", 0.1124, 0.172, 0.0102], ["O", 0.0543, 0.2668, 0.2313], ["Ti", 0.3735, 0.2258, 0.6462], ["N", 0.8198, 0.7263, 0.7303], ["O", 0.628, 0.5084, 0.6802], ["O", 0.2618, 0.7561, 0.1037], ["O", 0.1289, 0.5061, 0.3048], ["N", 0.7109, 0.0584, 0.6378], ["N", 0.0455, 0.3531, 0.5012], ["Ti", 0.7601, 0.9988, 0.3819], ["N", 0.9108, 0.9606, 0.7669], ["N", 0.4243, 0.4434, 0.8445], ["O", 0.9221, 0.0401, 0.432], ["O", 0.0173, 0.8315, 0.5626], ["O", 0.6288, 0.5549, 0.171], ["Ti", 0.3502, 0.0389, 0.9863], ["Ti", 0.7655, 0.8881, 0.6476], ["Ti", 0.0725, 0.4621, 0.9539], ["Ti", 0.2043, 0.2561, 0.1516], ["N", 0.2546, 0.9966, 0.1296], ["O", 0.4648, 0.7568, 0.2423], ["Sc", 0.2187, 0.5763, 0.1602], ["Ti", 0.9066, 0.8226, 0.8654], ["O", 0.3873, 0.0204, 0.3402], ["Sc", 0.2889, 0.5502, 0.7278], ["O", 0.7851, 0.3342, 0.4923], ["Sc", 0.9123, 0.2192, 0.1011], ["O", 0.4993, 0.1948, 0.8043], ["N", 0.2028, 0.4016, 0.0515], ["O", 0.1372, 0.0557, 0.6499], ["Sc", 0.4399, 0.192, 0.3611], ["Ti", 0.2868, 0.7102, 0.4886], ["O", 0.5439, 0.268, 0.2134], ["Ti", 0.3044, 0.3355, 0.9075], ["O", 0.7815, 0.8573, 0.9964], ["N", 0.8154, 0.3659, 0.2319], ["O", 0.4362, 0.6536, 0.626], ["O", 0.6765, 0.0454, 0.877], ["O", 0.609, 0.6308, 0.4363], ["O", 0.2603, 0.8508, 0.612], ["O", 0.4002, 0.5365, 0.1427], ["Ti", 0.6833, 0.3163, 0.3235], ["O", 0.3, 0.6994, 0.8414], ["O", 0.5126, 0.0297, 0.071], ["O", 0.7235, 0.1482, 0.0903], ["Ti", 0.6795, 0.9864, 0.0671], ["Ti", 0.0955, 0.9995, 0.0557], ["Sc", 0.2323, 0.408, 0.4327], ["N", 0.3686, 0.2142, 0.024], ["N", 0.061, 0.7451, 0.7948], ["O", 0.7289, 0.5531, 0.9271], ["Ti", 0.55, 0.2151, 0.0589], ["O", 0.1636, 0.4372, 0.8128], ["O", 0.1748, 0.6125, 0.577], ["Ti", 0.5607, 0.7683, 0.535]]}, "structure_after_r2scan": {"lattice_angstrom": [[10.802, -0.027, 0.227], [-0.027, 10.915, -0.138], [0.227, -0.138, 10.811]], "sites_fractional": [["O", 0.9127, 0.1701, 0.9084], ["Ti", 0.5758, 0.3447, 0.7858], ["O", 0.293, 0.1966, 0.4995], ["N", 0.4311, 0.9395, 0.8626], ["N", 0.4345, 0.0594, 0.6133], ["O", 0.4294, 0.8349, 0.4721], ["Sc", 0.796, 0.5098, 0.0961], ["Ti", 0.8072, 0.1191, 0.7927], ["Ti", 0.761, 0.5716, 0.7649], ["Sc", 0.991, 0.6482, 0.6135], ["Sc", 0.0871, 0.1396, 0.8179], ["Sc", 0.9675, 0.4202, 0.3456], ["Ti", 0.5431, 0.019, 0.7538], ["N", 0.0109, 0.8348, 0.0246], ["O", 0.3467, 0.4241, 0.5857], ["O", 0.9043, 0.5846, 0.4527], ["Ti", 0.1167, 0.8973, 0.7113], ["O", 0.5383, 0.7021, 0.922], ["O", 0.3672, 0.5743, 0.3999], ["Ti", 0.152, 0.765, 0.9327], ["O", 0.9304, 0.3971, 0.0095], ["O", 0.9474, 0.0321, 0.143], ["Ti", 0.495, 0.6074, 0.2686], ["Sc", 0.0707, 0.153, 0.5085], ["O", 0.0945, 0.6126, 0.0188], ["O", 0.9117, 0.4967, 0.7085], ["N", 0.2069, 0.7895, 0.3572], ["O", 0.8419, 0.6702, 0.1753], ["N", 0.5354, 0.307, 0.6049], ["Ti", 0.458, 0.7745, 0.8097], ["Ti", 0.511, 0.4811, 0.5452], ["Ti", 0.3156, 0.8585, 0.2304], ["O", 0.742, 0.2841, 0.7341], ["Ti", 0.9144, 0.3494, 0.6128], ["O", 0.9615, 0.202, 0.6728], ["N", 0.5934, 0.8486, 0.6957], ["N", 0.7284, 0.845, 0.4806], ["N", 0.1624, 0.9575, 0.8784], ["Ti", 0.678, 0.2076, 0.5648], ["O", 0.5593, 0.416, 0.3939], ["O", 0.2564, 0.2255, 0.7814], ["N", 0.6583, 0.1481, 0.3953], ["Ti", 0.8795, 0.8397, 0.1432], ["Ti", 0.048, 0.8913, 0.4108], ["O", 0.2978, 0.2957, 0.288], ["O", 0.1604, 0.0185, 0.4143], ["Ti", 0.3188, 0.9883, 0.5059], ["N", 0.7301, 0.9324, 0.2288], ["Sc", 0.5299, 0.5396, 0.9986], ["O", 0.938, 0.8237, 0.3084], ["O", 0.608, 0.3523, 0.9707], ["Sc", 0.7953, 0.6919, 0.3652], ["O", 0.1118, 0.1702, 0.0115], ["O", 0.0492, 0.266, 0.2327], ["Ti", 0.3791, 0.2201, 0.647], ["N", 0.8154, 0.7276, 0.7292], ["O", 0.6313, 0.5053, 0.6789], ["O", 0.2577, 0.7619, 0.1029], ["O", 0.1297, 0.5052, 0.3056], ["N", 0.7144, 0.0578, 0.637], ["N", 0.0516, 0.3518, 0.5026], ["Ti", 0.7618, 0.9984, 0.3873], ["N", 0.9057, 0.9577, 0.767], ["N", 0.426, 0.4447, 0.8442], ["O", 0.9238, 0.0393, 0.4353], ["O", 0.01, 0.8284, 0.5603], ["O", 0.6239, 0.5538, 0.1645], ["Ti", 0.3616, 0.0408, 0.0028], ["Ti", 0.7654, 0.8867, 0.6454], ["Ti", 0.0781, 0.4597, 0.9584], ["Ti", 0.2026, 0.2567, 0.1525], ["N", 0.2481, 0.0016, 0.1339], ["O", 0.4621, 0.764, 0.2365], ["Sc", 0.2162, 0.5838, 0.16], ["Ti", 0.8982, 0.8217, 0.8619], ["O", 0.3886, 0.0117, 0.3433], ["Sc", 0.2899, 0.5494, 0.7258], ["O", 0.7949, 0.3267, 0.4896], ["Sc", 0.9153, 0.2196, 0.0981], ["O", 0.4945, 0.1982, 0.8024], ["N", 0.2055, 0.4002, 0.0535], ["O", 0.1393, 0.0545, 0.6486], ["Sc", 0.434, 0.1843, 0.352], ["Ti", 0.285, 0.7125, 0.4843], ["O", 0.5452, 0.2716, 0.2152], ["Ti", 0.3111, 0.3326, 0.9085], ["O", 0.7765, 0.8624, 0.9976], ["N", 0.815, 0.3719, 0.2319], ["O", 0.4434, 0.6515, 0.6294], ["O", 0.6703, 0.0628, 0.8807], ["O", 0.6112, 0.6379, 0.4261], ["O", 0.2533, 0.8487, 0.6106], ["O", 0.397, 0.5454, 0.1414], ["Ti", 0.6849, 0.3125, 0.3231], ["O", 0.2985, 0.7006, 0.8395], ["O", 0.5135, 0.0342, 0.0847], ["O", 0.7255, 0.1534, 0.0947], ["Ti", 0.6826, 0.9903, 0.0786], ["Ti", 0.0932, 0.9973, 0.0532], ["Sc", 0.2326, 0.4194, 0.4317], ["N", 0.3721, 0.2147, 0.0263], ["N", 0.0565, 0.7431, 0.7914], ["O", 0.7313, 0.5524, 0.9262], ["Ti", 0.5591, 0.2193, 0.059], ["O", 0.1662, 0.437, 0.8133], ["O", 0.1781, 0.6066, 0.5751], ["Ti", 0.5588, 0.7672, 0.5365]]}, "run_times": ["r²SCAN and HSE06 on the channel's crystal in our DFT code (4 atoms): 11 s on 16 vCPUs (Intel Xeon).", "melt, quench and vibrations of the glass with PET-MAD, 6 runs (107 atoms): 2,523 to 2,847 s each on 4 vCPUs (AMD EPYC).", "r²SCAN relaxation of the glass in our DFT code, 6 runs (107 atoms): 175 to 436 s each on 16 vCPUs (AMD EPYC).", "levels of the glass in our DFT code, once with HSE06 and twice with dielectric-dependent PBE0, 6 runs (107 atoms): 275 to 639 s each on 16 vCPUs (AMD EPYC, Intel Xeon).", "melt and quench of the insulator on the channel with PET-MAD, 10 runs (288 atoms): 622 to 2,831 s each on 16 vCPUs (AMD EPYC, Intel Xeon).", "r²SCAN relaxation of the stack in our DFT code, 10 runs (378 atoms): 328 to 604 s each on 16 vCPUs (AMD EPYC)."]}